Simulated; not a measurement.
{"formula": "Y2Ni4InGa3", "space_group": "P-4m2", "property": "Bader charges", "method": {"name": "r²SCAN, with Bader's analysis of the density", "program": "our DFT code", "known_error": "In our tests on over 100 crystals, our DFT code's and VASP's mean charges of an element differed by 0.01 e in the median, and by about 0.3 e at most, in perchlorates, where our DFT code's match a calculation with all the electrons."}, "notes": ["Sites are numbered by element in the order of the structure's list, and are given only where an element's atoms differ by 0.05 e or more.", "A Bader charge is not an oxidation state: in a salt it's usually smaller, and in an alloy it also counts how the atoms share the space.", "Our own script averages the atoms' charges, and gives any maximum of the density on a bond between two like atoms of a non-metal or metalloid to those atoms.", "Electrons between the atoms, as in an electride, count as an atom's unless the density has a maximum there."], "caution": "The crystal's structure or ground state is in some doubt; see the notes after the results.", "structure": {"cell": {"a": 4.072, "c": 10.111}, "sites": [["Y", "2g", 0, 0.5, 0.2388], ["Ni", "1a", 0, 0, 0], ["Ni", "1b", 0.5, 0.5, 0], ["Ni", "2g", 0, 0.5, 0.6485], ["In", "1c", 0.5, 0.5, 0.5], ["Ga", "1d", 0, 0, 0.5], ["Ga", "2g", 0, 0.5, 0.8788]], "relaxed_in": "r²SCAN", "starting_structure": "a calculated one from the Alexandria database"}, "values": {"mean_charges_e": {"Y": 1.76, "Ni": -0.71, "In": 0.0, "Ga": -0.23}, "charges_of_unlike_sites_e": {"Ni1": -0.54, "Ni2": -0.54, "Ni3": -0.87, "Ga1": -0.16, "Ga2": -0.26}, "mean_basin_volumes_Å3": {"Y": 15.6, "Ni": 16.5, "In": 19.6, "Ga": 16.9}}, "ground_state": {"method": "r²SCAN", "program": "our DFT code", "energy_above_hull_meV_per_atom": 59, "magnetic_order": "antiferromagnetic", "kind_of_order_is_decided_in_this_method": false}, "notes_on_the_results": {"notes": ["The remaining notes are on the crystal's structure and ground state.", "The magnetic order is undecided, since the lowest states are too close to rank with confidence. DFT often gives a metal weak moments that the real one lacks, so this one's may not be real."]}, "run_times": {"this_property": ["Our DFT code, r²SCAN single point with Bader charges (20 atoms, 288 k-points, spin-polarised): 3.1 min on 16 vCPUs (Intel Xeon)."]}}